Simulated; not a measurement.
{"formula": "Ir6Zn5Sn", "space_group": "Immm", "property": "band gap", "method": {"name": "HSE06, without phonons or spin–orbit coupling", "program": "dft", "known_error": "In our tests HSE06 closed several narrow gaps, of up to 0.3 eV, and an optical one of 0.75 eV. A zero can also be false where the real crystal has a lower symmetry."}, "values": {"band_gap_eV": 0.0, "band_gap_with_spin_orbit_eV": null}, "structure": {"cell": {"a": 4.304, "b": 6.084, "c": 12.899}, "sites": [["Ir", "4g", 0, 0.2407, 0], ["Ir", "8l", 0, 0.2546, 0.3309], ["Zn", "2b", 0, 0.5, 0.5], ["Zn", "4i", 0, 0, 0.1682], ["Zn", "4j", 0.5, 0, 0.3329], ["Sn", "2c", 0.5, 0.5, 0]], "relaxed_in": "r²SCAN", "starting_structure": "a calculated one from the Alexandria database"}, "ground_state": {"method": "r²SCAN", "program": "dft", "energy_above_hull_meV_per_atom": 29, "band_gap_eV": 0.0, "band_gap_with_spin_orbit_eV": 0.0, "magnetic_order": "none"}, "notes_on_the_results": {"notes": ["HSE06 with spin–orbit coupling wasn't run, since so plain a metal would have no gap with it either.", "The remaining notes are on the crystal's structure and ground state.", "Spin–orbit coupling takes the ground state's density of states at the Fermi level from 0.28 to 0.35 per eV per atom."]}, "run_times": {"this_property": ["HSE06 single point with band energies (12 atoms, 135 k-points, bands at 11 k-points): 32 s on 16 vCPUs (AMD EPYC)."]}}